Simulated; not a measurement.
{"formula": "PbMoO4", "space_group": "I4_1/a", "property": "relaxed structure and ground state", "method": {"name": "PBE+U (U = 4.38 eV on Mo)", "program": "dft", "in_general": "The crystal is relaxed with density functional theory in a plane-wave PAW code, using PBE+U, with spin. That is PBE, a GGA functional, with Dudarev's U of 2.4 eV on V, 2.8 eV on Cr, 3.9 eV on Mn, 3.5 eV on Fe, 3.32 eV on Co, 6.2 eV on Ni, 4.38 eV on Mo and 6.2 eV on W. DFT starts from a learned potential's guess (PET-MAD or PET-OMat) where that lies near the starting structure, and from the starting structure too where the guess goes far. A few collinear magnetic orders are tried wherever a moment survives, and the relaxation keeps the starting symmetry unless such an order, or an order of the orbitals, lowers it. All this is at 0 K, for perfectly ordered crystals, without zero-point energy, spin–orbit coupling or long-range dispersion forces. Each U acts on the metal's d orbitals, made orthogonal to its neighbours' orbitals. The values are those that Wang et al. use (2021, Sci. Rep. 11, 15496), but we refitted V's, Cr's and Fe's to measured enthalpies, since theirs act on other orbitals and are too strong on these. With a U the d electrons can settle in several states, so the DFT code searches for the lowest within the cell. Where its orbitals have less symmetry than the crystal, the atoms are free to follow.", "caveats": ["Spin–orbit coupling, which is left out, may narrow this gap. In our tests on 186 insulators with lead, pooled over methods from PBE and r²SCAN to hybrids and G₀W₀, it took 0.3 eV off the gap in the median, and up to 1.4.", "The reference energies of O₂, F₂, Cl₂ and each metal with a U, and most values of U, were fitted to measured formation enthalpies, which may have included this crystal's."]}, "values": {"volume_Å3_per_atom": 15.58, "density_g_per_cm3": 6.52, "formation_energy_eV_per_atom": -1.91, "band_gap_eV": 2.87, "least_direct_gap_eV": 2.96, "magnetic_order": "none"}, "structure": {"origin_choice": 2, "cell": {"a": 5.514, "c": 12.299}, "sites": [["Pb", "4a", 0, 0.25, 0.125], ["Mo", "4b", 0, 0.25, 0.625], ["O", "16f", 0.1357, 0.0159, 0.7051]], "relaxed_in": "PBE+U (U = 4.38 eV on Mo)", "starting_structure": "a measured one from the Crystallography Open Database", "before_relaxation": {"space_group": "I4_1/a", "origin_choice": 2, "cell": {"a": 5.431, "c": 12.106}, "sites": [["Pb", "4a", 0, 0.25, 0.125], ["Mo", "4b", 0, 0.25, 0.625], ["O", "16f", 0.1366, 0.0148, 0.7061]]}}, "measured": ["Measured at an unlisted temperature: a = 5.431 Å and c = 12.106 Å (Leciejewicz, Zeitschrift für Kristallographie 121, 158, 1965; COD 9008105). The relaxed volume is 4.7% larger. In the measured cell, the relaxed fractional coordinates put every atom within 0.02 Å of its measured place."], "notes_on_the_results": {"notes": ["Relaxed PbMoO₄: space group I4_1/a, 12 atoms in the primitive cell, 15.58 Å³ per atom, 6.52 g/cm³", "Neighbours: Pb has 8 O (4 at 2.66 and 4 at 2.67 Å) [PbO₈ triangular dodecahedron]. Mo has 4 O at 1.79 Å [MoO₄ tetrahedron]. O has 1 Mo at 1.79 Å and 2 Pb at 2.66 and 2.67 Å. The shortest Pb–Mo distance is 3.90 Å.", "Formation energy: −1.910 eV per atom, from fcc Pb (space group Fm-3m), Mo's fitted energy and O₂'s fitted energy.", "Magnetism: no moments survive from a start with parallel spins.", "Occupations of the d shells' natural orbitals, out of 1 for each spin, with U = 4.38 eV on Mo: Mo, 0.41, 0.40 × 4 in both spins.", "Band gap (PBE+U): 2.87 eV, indirect, from a point near k = (0.33, 0.39, 0) to a point near k = (0.47, 0.03, 0). The least direct gap is 2.96 eV, at a point near k = (0.46, 0.03, 0). Spin–orbit coupling, which is left out, may narrow this gap. In our tests on 186 insulators with lead, pooled over methods from PBE and r²SCAN to hybrids and G₀W₀, it took 0.3 eV off the gap in the median, and up to 1.4. Here k is in the reciprocal axes of the conventional cell."]}, "run_times": {"this_calculation": ["PBE+U single point (12 atoms, 75 k-points, spin-polarised): 42 s on 4 vCPUs (Intel Xeon).", "PBE+U relaxation (12 atoms, 75 k-points, 10 steps): 70 s on 4 vCPUs (Intel Xeon).", "PBE+U relaxation (12 atoms, 200 k-points, 2 steps): 21 s on 16 vCPUs (Intel Xeon).", "PBE+U single point with band energies, 3 runs (12 atoms, 200 k-points): from 11 s (bands at 21 k-points) to 20 s (bands at 15 k-points) on 4 vCPUs (Intel Xeon), summing to 45 s.", "Together these used 16 vCPU-minutes."]}}